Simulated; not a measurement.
{"formula": "Mg2TiO4", "space_group": "Fd-3m", "property": "refractive index and optical absorption", "method": {"name": "r²SCAN by independent particles, moved to HSE06's gap, without excitons, local fields, phonons or spin–orbit coupling", "program": "dft", "known_error": "In our tests on 54 crystals with direct gaps over 1.2 eV, it missed the refractive index measured below the gap by 3% on average, while Abbe numbers were about a quarter too high, and absorption near the edge was often only half the measured."}, "notes": ["The onsets share the error of HSE06's gap. In our tests on 35 oxides of early transition metals to which it gave over 4 eV, HSE06's gap was always wider than the measured one, mostly an edge of absorption, by 1.0 eV on average.", "The remaining notes are on the crystal's structure and ground state.", "In a wide-gap oxide of Ti, V, Nb, Ta, Mo or W, the gap in r²SCAN is typically 0 to 15% below the measured edge of absorption, by our tests."], "values": {"refractive_index_at_long_wavelengths": 1.88, "electronic_permittivity": 3.54, "refractive_index_at_589_nm": 1.91, "abbe_number": 40, "onset_of_direct_absorption_at_1_per_μm_eV": 6.36, "onset_above_band_gap_eV": 0.06, "onset_of_direct_absorption_at_10_per_μm_eV": 6.44, "direct_absorption_at_589_nm_per_μm": 0, "efficiency_of_an_ideal_solar_cell_0.5_μm_thick_by_direct_absorption_percent": 0.0}, "measured": ["Measured: refractive index 1.959 (cubic, at 589 nm)."], "structure": {"origin_choice": 2, "cell": {"a": 8.378}, "sites": [["Mg", "16c", 0, 0, 0], ["Ti", "8b", 0.375, 0.375, 0.375], ["O", "32e", 0.2482, 0.2482, 0.2482]], "relaxed_in": "r²SCAN", "starting_structure": "a calculated one from the Open Quantum Materials Database"}, "ground_state": {"method": "r²SCAN", "program": "dft", "energy_above_hull_meV_per_atom": 0, "magnetic_order": "none"}, "notes_on_the_results": {"notes": ["Every transition is moved up by 1.30 eV, which makes the least direct gap 6.30 eV, as in HSE06. That is also its band gap.", "The transition across r²SCAN's least direct gap, at Γ, is forbidden or nearly so: its Kane energy 2|p|²/m is under 0.01 eV. The first transition at that point whose mean Kane energy is 1 eV or more lies 0.09 eV higher.", "Up to 13 eV, the mean ε₂, smoothed, has peaks of 6.5 at 7.1 eV, 7.1 at 8.8 eV and 1.9 at 12.2 eV."]}, "run_times": {"this_property": ["HSE06 single point with band energies (14 atoms, 4×4×4 k-mesh, bands at 1 k-point): 15 s on 16 vCPUs (AMD EPYC).", "r²SCAN single point with independent-particle optics, 2 runs (14 atoms, 5×5×5 k-mesh): 6 s (1 k-point for the optics, 34 empty bands) and 43 s (46 empty bands) on 4 vCPUs (AMD EPYC).", "Together these used 7.3 vCPU-minutes."]}}